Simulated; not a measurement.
{"conductor": "Al3Li (L12)", "grain_boundary": "asymmetric 27.8° boundary (2 -8 7)/(-10 4 1) (Σ13)", "series": ["Asymmetric high-angle grain boundaries in Al3Li (L12)", "The asymmetric 27.8° boundary (2 -8 7)/(-10 4 1) (Σ13) in cubic conductors"], "method_of_the_energies": "Plane-wave PAW DFT in our DFT code, at 0 K, without vibrations or spin–orbit coupling. The periodic cell has 344 atoms, and two boundaries about 16 Å apart, which an inversion makes alike. r²SCAN relaxed its atoms (to 0.015 eV/Å, on a coarser mesh, and without the program's test for saddles) and its third vector. The energies are single points on a mesh of 60 k-points in the whole zone, in 2 layers along the normal, with a Gaussian smearing of 0.15 eV extrapolated to none, and with the search for lower electronic states on. Those in PBEsol and RPBE are on r²SCAN's structures, scaled evenly to each method's own bulk volume. The plane waves fade out smoothly around 450 eV in r²SCAN, 450 eV in PBEsol and 450 eV in RPBE. The boundary's energy is the excess over the perfect crystal, on the same k-points in the plane, so that much of their error cancels.", "method_of_the_resistance": "Landauer transmission at zero bias between two semi-infinite perfect crystals, from plane-wave PAW DFT in our DFT code, in r²SCAN, PBEsol and LAK (the meta-GGA of Lebeda, Aschebrock and Kümmel), all on one structure. The junction's potential comes from a slab of 498 atoms, with about 15 Å or more of each crystal, k-points that span 38 Å or more, a Gaussian smearing of 0.1 eV and no search for lower electronic states. Each crystal's potential comes from a bulk run of its own. The plane waves fade out smoothly around 300 eV in r²SCAN, 300 eV in PBEsol and 570 eV in LAK. The conductance per area, G, is averaged over the electrons' energies at 300 K, with the atoms at rest, and is summed over 34 inequivalent k-points in r²SCAN, on a fixed mesh of 8×8. With G₁ and G₂ the perfect crystals' ballistic conductances, the specific resistance is 1/G − (1/G₁ + 1/G₂)/2, a formula that takes the arriving electrons' directions to be randomised. 1 fΩ m² is 10⁻¹⁵ Ω m². The junction is one boundary of the periodic cell, cut midway to the next on each side, and not relaxed again. The program's second, refined self-consistent run was left out.", "structure_found_by": "Learned potentials only proposed the structures. 4 independent searches, and one more from their best, made 7,406 trials on the learned NEP89 and PET-MAD-XS, many with annealing, that varied the grains' slide and the boundary's number of atoms, and exchanged unlike atoms, at the crystal's own composition. The learned PET-MAD ranked the best, and another learned potential annealed the lowest again. r²SCAN relaxed 21 candidates, and this is the lowest that ended soundly, as the relaxation's mesh ranked them. No larger repeat was tried, and the search kept the boundary to a layer about 10 Å thick.", "tests": "These tests began from our usual meshes, which have a single layer of k-points along the normal. We tested one randomly drawn high-angle boundary in each of nine conductors, in r²SCAN. Grains about 1.7 times as thick changed the energy by at most 3%. Outside MoSi2, they changed the resistance by 4% in Cu and by under 2% in the rest. In six, 18 Å of each crystal in place of 11, and a finer sum over k-points, each changed the resistance by under 1%. MoSi2's changed by 7% with a longer slab and by 2% with a finer sum. Searches twice as long, from other seeds, changed the energy by at most 1.9% for eight boundaries in elemental metals and eight in compounds, but two of their resistances by 5 and 9%. For one boundary each in CoAl, RhAl, IrAl, NiSi and NiSi2, 22 Å of each crystal in place of 15 changed the resistance by at most 0.4%, though a crystal's potential had strayed by up to 0.5 eV. On 15 ordered grain boundaries in 11 conductors, 25 Å of each crystal in the slab changed the resistance by at most 0.5%. As a second code, SIESTA with TBtrans repeated 21 of our smaller general boundaries and faults in PBEsol, on the same structures and by the same formula. Of those, 9 had guests, and all were drawn at random. Our DFT code's whole resistance differed from SIESTA's by a median 0.9%, and by at most 19%.", "lab_check": "We found no usable measurement of the resistance of a boundary or fault in such a compound. On elemental metals' clean boundaries this method missed its lab check, as in earlier studies, since real polycrystals resisted up to several times as much. These energies haven't been compared with measurements.", "geometry": {"chosen": "At random, from the boundaries with unlike planes on the two sides that fit a small periodic cell, are turned by over 15° and lie over 10° from a symmetric one, leaving out those near Σ3 to Σ11. It stands for a general boundary, but isn't a draw from a real film's.", "lower grain": {"plane": "(2 -8 7)", "along_x": "[-1 -2 -2]"}, "upper grain": {"plane": "(-10 4 1)", "along_x": "[-1 -2 -2]"}, "disorientation_deg": 27.8, "that_smallest_equivalent_rotation's_axis_from_the_boundary's_normal_deg": 46, "sigma": 13, "largest_strain_of_either_grain_in_the_plane_percent": 0.0, "r²SCAN_lattice_constants_A": [4.001, 4.001, 4.001]}, "energy_J_m2": {"r²SCAN": 0.56, "PBEsol": 0.54, "RPBE": 0.49}, "resistance": {"r²SCAN": {"specific_resistance_fOhm_m2": 0.726, "conductance_per_fOhm_m2": 0.5525, "perfect_crystal's_ballistic_conductance_per_fOhm_m2": 0.923, "percent_of_channels_reflected": 40.1, "percent_that_must_reflect_for_want_of_a_channel_at_the_same_wavevector_of_this_cell": 4.0, "change_in_the_resistance_on_every_other_k_point_percent": -0.3}, "PBEsol": {"specific_resistance_fOhm_m2": 0.689, "conductance_per_fOhm_m2": 0.5726, "perfect_crystal's_ballistic_conductance_per_fOhm_m2": 0.946, "percent_of_channels_reflected": 39.5, "percent_that_must_reflect_for_want_of_a_channel_at_the_same_wavevector_of_this_cell": 4.0, "change_in_the_resistance_on_every_other_k_point_percent": -0.6}, "LAK": {"specific_resistance_fOhm_m2": 0.755, "conductance_per_fOhm_m2": 0.5362, "perfect_crystal's_ballistic_conductance_per_fOhm_m2": 0.901, "percent_of_channels_reflected": 40.5, "percent_that_must_reflect_for_want_of_a_channel_at_the_same_wavevector_of_this_cell": 3.5, "change_in_the_resistance_on_every_other_k_point_percent": -1.0}}, "its_range_across_methods_as_percent_of_their_mean": 9.1, "resistivity_that_one_such_boundary_across_a_line_every_10_nm_would_add_uOhm_cm": {"r²SCAN": 7.26, "PBEsol": 6.89, "LAK": 7.55}, "resistance_over_that_of_a_wall_that_scatters_every_electron_at_random": {"r²SCAN": 0.67, "PBEsol": 0.65, "LAK": 0.68}, "copper_by_the_same_methods": {"of": "the same boundary", "specific_resistance_fOhm_m2": {"r²SCAN": 0.178, "PBEsol": 0.178, "LAK": 0.182}, "this_one's_over_that": {"r²SCAN": 4.1, "PBEsol": 3.9, "LAK": 4.1}}, "another_form_of_this_boundary": {"about": "In r²SCAN, the highest form on which one of the searches ended, as the relaxation's mesh ranked them.", "energy_J_m2": 0.56, "specific_resistance_fOhm_m2": 0.721}, "the_boundary": {"about": "In r²SCAN, against the perfect crystal with as many atoms. An atom is disturbed if its dozen or so nearest neighbours lie, as a root mean square, over 0.28 Å from their places on either side, where one of the wrong element counts as missing.", "repeat's_area_A2": 173.2, "excess_volume_A3_per_A2": 0.33, "disturbed_atoms_per_nm2": 34.7, "thickness_of_their_layer_A": 7.2, "change_in_pairs_within_3.42_A_per_nm2": {"Li–Li": 5.2, "Li–Al": -12.1, "Al–Al": -5.2}, "shortest_distances_A": {"Li–Li": {"here": 2.64, "in_the_bulk": 4.0}, "Li–Al": {"here": 2.56, "in_the_bulk": 2.83}, "Al–Al": {"here": 2.61, "in_the_bulk": 2.83}}, "roomiest_hole's_distance_to_its_atoms_A": {"here": 2.26, "in_the_bulk": 2.0}}, "structure": {"repeat_in_the_plane_A": [[12.0028, 0.0, 0.0], [4.0009, 14.4256, 0.0]], "lower_crystal": {"fills_the_heights_below_A": -0.092, "vectors_A": [[-12.0028, 0.0, 0.0], [-4.0009, -14.4256, 0.0], [5.3346, 1.8494, 0.3699]], "atoms_A": [["Li", 2.0, -1.11, -1.664], ["Al", 0.0, 0.555, -2.774], ["Al", 0.0, 0.0, 0.0], ["Al", -0.667, -2.034, -1.849]]}, "atoms_between_A": [["Al", 0.0, 0.0, 0.0], ["Al", 2.0, 7.213, 0.0], ["Al", 2.668, 0.926, 0.17], ["Li", 4.662, 8.131, 0.177], ["Al", 7.334, 9.061, 0.36], ["Al", 5.339, 1.85, 0.371], ["Li", 10.001, 9.989, 0.552], ["Al", 8.007, 2.775, 0.568], ["Al", 12.674, 10.916, 0.742], ["Al", 10.678, 3.705, 0.752], ["Li", 3.334, 11.836, 0.927], ["Al", 1.342, 4.626, 0.941], ["Al", 6.0, 12.756, 1.09], ["Al", 4.001, 5.551, 1.096], ["Li", 8.674, 13.682, 1.295], ["Al", 6.672, 6.472, 1.303], ["Al", 9.343, 7.404, 1.465], ["Al", 7.344, 0.184, 1.475], ["Al", 12.009, 8.331, 1.665], ["Li", 10.009, 1.11, 1.675], ["Al", 0.667, 2.041, 1.846], ["Al", 2.673, 9.246, 1.852], ["Al", 5.342, 10.17, 2.002], ["Li", 3.335, 2.976, 2.01], ["Al", 6.007, 3.888, 2.219], ["Al", 8.018, 11.094, 2.228], ["Li", 8.679, 4.813, 2.394], ["Al", 10.67, 12.018, 2.413], ["Al", 11.354, 5.734, 2.584], ["Al", 13.337, 12.944, 2.598], ["Al", 3.983, 13.862, 2.793], ["Li", 2.017, 6.66, 2.801], ["Al", 2.665, 0.363, 2.914], ["Al", 4.687, 7.579, 2.929], ["Li", 7.372, 8.527, 3.118], ["Al", 5.325, 1.305, 3.142], ["Al", 8.001, 2.216, 3.339], ["Al", 10.023, 9.429, 3.34], ["Li", 12.683, 10.361, 3.496], ["Al", 10.669, 3.153, 3.528], ["Al", 3.332, 11.26, 3.726], ["Al", 1.353, 4.089, 3.732], ["Li", 6.004, 12.156, 3.823], ["Al", 4.012, 4.983, 3.888], ["Al", 6.701, 5.939, 4.071], ["Al", 8.684, 13.141, 4.089], ["Al", 9.37, 6.843, 4.211], ["Li", 11.349, 14.069, 4.226], ["Al", 12.007, 7.773, 4.436], ["Al", 9.977, 0.561, 4.465], ["Li", 0.625, 1.522, 4.595], ["Al", 2.668, 8.689, 4.653], ["Al", 5.343, 9.596, 4.726], ["Al", 3.305, 2.394, 4.737], ["Li", 6.034, 3.376, 5.008], ["Al", 8.044, 10.561, 5.081], ["Al", 10.653, 11.448, 5.152], ["Al", 8.654, 4.251, 5.155], ["Li", 11.343, 5.124, 5.359], ["Al", 13.335, 12.363, 5.403], ["Al", 3.96, 13.289, 5.548], ["Al", 6.542, 14.133, 5.595], ["Li", 4.619, 6.978, 5.647], ["Al", 2.017, 6.107, 5.649], ["Al", 7.425, 7.972, 5.852], ["Al", 5.381, 0.794, 5.883], ["Al", 7.944, 1.733, 6.197], ["Al", 12.683, 9.784, 6.246], ["Al", 10.56, 2.599, 6.352], ["Li", 9.993, 8.938, 6.363], ["Al", 5.983, 11.547, 6.557], ["Al", 4.024, 4.214, 6.636], ["Li", 3.314, 10.852, 6.815], ["Al", 11.264, 13.432, 6.885], ["Al", 9.284, 6.195, 6.897], ["Li", 1.301, 3.616, 7.008], ["Li", 8.48, 12.85, 7.079], ["Al", 11.891, 7.109, 7.146], ["Li", 6.46, 5.667, 7.159], ["Li", 9.79, -0.004, 7.211], ["Al", 0.541, 0.891, 7.224], ["Al", 3.262, 1.523, 7.347], ["Al", 5.436, 8.91, 7.348], ["Al", 2.729, 8.219, 7.397], ["Al", 6.145, 3.027, 7.927], ["Al", 8.028, 10.287, 7.991], ["Al", 12.93, 11.773, 8.222], ["Al", 10.965, 4.646, 8.32], ["Al", 5.792, 13.39, 8.483], ["Al", 3.569, 6.024, 8.524], ["Li", 7.946, 7.646, 8.658], ["Al", 5.991, 0.401, 8.69], ["Al", 12.68, 9.104, 8.877], ["Al", 10.898, 1.974, 8.972], ["Al", 10.232, 11.946, 9.055], ["Al", 8.213, 4.79, 9.109], ["Li", 5.47, 10.696, 9.181], ["Al", 3.492, 3.344, 9.207], ["Li", 15.026, 13.438, 9.324], ["Al", 12.904, 6.276, 9.446], ["Li", 8.176, 1.98, 9.552], ["Al", 10.06, 9.208, 9.653], ["Al", 5.441, 7.712, 9.706], ["Al", 3.54, 0.543, 9.813], ["Al", 14.789, 10.74, 9.965], ["Al", 12.867, 3.523, 10.026], ["Al", 7.606, 12.203, 10.094], ["Li", 5.553, 4.964, 10.123], ["Al", 12.189, 13.657, 10.183], ["Al", 10.142, 6.499, 10.268], ["Li", 2.785, 7.982, 10.461], ["Al", 0.876, 0.759, 10.465], ["Al", 5.533, 2.227, 10.684], ["Al", 7.455, 9.434, 10.689], ["Li", 12.108, 10.903, 10.855], ["Al", 10.12, 3.717, 10.886], ["Al", 4.847, 12.423, 11.074], ["Al", 2.831, 5.197, 11.103], ["Al", 7.502, 6.618, 11.203], ["Li", 9.559, 13.812, 11.252], ["Al", 10.153, 0.889, 11.371], ["Al", 12.117, 8.111, 11.411], ["Al", 4.792, 9.605, 11.621], ["Li", 2.822, 2.4, 11.71], ["Al", 9.5, 11.053, 11.753], ["Al", 7.516, 3.863, 11.773], ["Al", 14.15, 12.568, 11.959], ["Li", 12.144, 5.354, 12.012], ["Al", 4.819, 6.831, 12.208], ["Al", 6.835, 14.014, 12.236], ["Al", 7.519, 1.081, 12.295], ["Li", 9.465, 8.307, 12.348], ["Al", 14.133, 9.799, 12.519], ["Al", 12.146, 2.568, 12.538], ["Li", 6.826, 11.258, 12.72], ["Al", 4.839, 4.051, 12.736], ["Al", 11.514, 12.745, 12.871], ["Al", 9.491, 5.548, 12.884], ["Li", 4.155, 14.235, 13.088], ["Al", 2.152, 7.037, 13.094], ["Al", 4.85, 1.27, 13.277], ["Al", 6.816, 8.488, 13.286], ["Al", 11.487, 9.969, 13.443], ["Li", 9.488, 2.752, 13.452], ["Al", 4.15, 11.454, 13.637], ["Al", 2.156, 4.243, 13.67], ["Li", 6.845, 5.712, 13.823], ["Al", 8.835, 12.914, 13.83], ["Al", 13.503, 14.404, 14.001], ["Al", 11.486, 7.202, 14.014], ["Li", 4.154, 8.688, 14.206], ["Al", 2.158, 1.456, 14.215], ["Al", 6.833, 2.933, 14.371], ["Al", 8.829, 10.154, 14.372], ["Li", 13.498, 11.638, 14.559], ["Al", 11.486, 4.423, 14.572], ["Al", 4.157, 5.904, 14.762], ["Al", 6.166, 13.101, 14.771], ["Li", 6.843, 0.163, 14.919], ["Al", 8.822, 7.382, 14.952], ["Al", 13.494, 8.871, 15.118], ["Al", 11.494, 1.646, 15.128], ["Al", 6.162, 10.333, 15.314], ["Li", 4.166, 3.119, 15.316], ["Al", 10.835, 11.82, 15.477], ["Al", 8.826, 4.609, 15.496], ["Li", 13.49, 6.094, 15.679], ["Al", 15.504, 13.3, 15.679], ["Al", 4.175, 0.345, 15.869], ["Al", 6.158, 7.568, 15.874], ["Li", 10.824, 9.053, 16.042], ["Al", 8.833, 1.838, 16.046], ["Al", 3.496, 10.525, 16.233], ["Al", 1.496, 3.313, 16.233]], "upper_crystal": {"fills_the_heights_above_A": 16.325, "vectors_A": [[-12.0028, 0.0, 0.0], [-4.0009, -14.4256, 0.0], [-2.6673, 2.9591, 0.3699]], "atoms_A": [["Li", 5.497, 9.416, 17.897], ["Al", 3.496, 7.751, 16.787], ["Al", 3.496, 10.525, 16.233], ["Al", 2.829, 9.601, 18.822]]}}, "run_times": ["r²SCAN relaxation of the bulk, in our DFT code (4 atoms): 6 s on one H100.", "search for the boundary's low forms, on the learned potentials NEP89, PET-MAD-XS and PET-MAD, 5 runs: 7,937 to 8,029 s each on 32 vCPUs (AMD EPYC).", "anneals by molecular dynamics, and relaxations with a learned potential, and not DFT, 3 runs (340 to 348 atoms): 581 to 917 s each on one shared H100.", "r²SCAN relaxation of a form of the boundary, in our DFT code, 21 runs (340 to 356 atoms): 159 to 788 s each on 32 vCPUs (AMD EPYC, Intel Xeon).", "r²SCAN single points of the grains' perfect crystals, in our DFT code (4 atoms): 14 s on 16 vCPUs (Intel Xeon).", "r²SCAN single point of the bicrystal, in our DFT code, 2 runs (344 to 348 atoms): 66 to 68 s each on one H100.", "r²SCAN single points of the grains' perfect crystals, in our DFT code (4 atoms): 18 s on one H100.", "PBEsol relaxation of the bulk, in our DFT code (4 atoms): 7 s on one H100.", "PBEsol single point of the bicrystal, in our DFT code (344 atoms): 37 s on one H100.", "PBEsol single points of the grains' perfect crystals, in our DFT code (4 atoms): 12 s on one H100.", "RPBE relaxation of the bulk, in our DFT code (4 atoms): 7 s on one H100.", "RPBE single point of the bicrystal, in our DFT code (344 atoms): 37 s on one H100.", "RPBE single points of the grains' perfect crystals, in our DFT code (4 atoms): 20 s on one H100.", "r²SCAN transmission in our DFT code, 2 runs (498 to 500 atoms): 154 to 169 s each on one H100.", "PBEsol transmission in our DFT code (498 atoms): 148 s on one H100.", "LAK transmission in our DFT code (498 atoms): 756 s on one H100."]}